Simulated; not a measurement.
{"formula": "CaMg2N2", "space_group": "P-3m1", "property": "point defect", "of": {"defect": "Al on Mg's site"}, "method": {"name": "HSE06 supercell at one k-point, with the atoms held where r²SCAN left them after a search in PBEsol, and corrected for its size", "program": "VASP 6.6.1, with our DFT code for the band gap and the permittivities, and pydefect 0.10.1 for the correction"}, "notes": ["Charges from +1 to −1 were calculated, in a supercell of 90 atoms whose images lie 10.6 Å apart. There, at one mean-value k-point, away from Γ, VASP relaxed eleven defect structures with PBEsol, and then, with r²SCAN, the best at each charge that the defect held. A relaxation stops, often at its first step in the second functional, once it is predicted to gain under 4 meV more in the first or 8 meV in the second, and that gain is counted. One that runs out of steps may have up to 50 meV left. The size correction (after Kumagai and Oba) uses a static permittivity of 13 to 21 by axis.", "Only the nearest neighbours are listed, so longer bonds may be left out.", "The remaining notes are on the crystal's structure and ground state.", "The gap in r²SCAN is typically 20 to 30% too narrow, by our tests."], "caution": "Some of these results are doubtful; see the notes after them.", "values": {"host_band_gap_eV": 3.25, "stable_charges": [1, 0], "transition_levels": [{"charges": "+1/0", "above_valence_band_eV": 3.24, "below_conduction_band_eV": 0.01, "kind": "shallow donor"}]}, "structure": {"cell": {"a": 3.53, "c": 6.056}, "sites": [["Ca", "1a", 0, 0, 0], ["Mg", "2d", "1/3", "2/3", 0.3598], ["N", "2d", "1/3", "2/3", 0.7331]], "relaxed_in": "r²SCAN", "starting_structure": "a calculated one from the Materials Project"}, "ground_state": {"method": "r²SCAN", "program": "our DFT code", "energy_above_hull_meV_per_atom": 0, "magnetic_order": "none"}, "notes_on_the_results": {"notes": ["VASP then ran HSE06 on two of the defect's structures and on the perfect cell, with the atoms held. Those are the states that were stable in r²SCAN or might become so, and the hybrid hasn't tested any other charge. The valence-band top is the perfect cell's highest level, moved by r²SCAN's step from its k-point to the true top, and the gap of 3.3 eV is HSE06's by our DFT code.", "As the Fermi level rises through the gap, the defect's charge goes from +1 to 0. (+1/0) is shallow: no deeper state of its electron was found, and a hydrogen-like model with a calculated band mass of 0.25 free-electron masses binds it by roughly 0.015 eV. No negative state was found to be stable in the gap.", "Counting from the valence-band top, the study from r²SCAN's energies, in the same gap, has (+1/0) shallow, about 0.015 eV from the conduction-band bottom by a hydrogen-like model.", "At a charge of +1, it has 4 N at 1.96 to 2.01 Å, where Mg had 4 N at 2.11 to 2.26 Å.", "In HSE06 some of the charge is in a band at a charge of 0, so that state is left out.", "These further numbers aren't settled. A state at a charge of 0 isn't counted, since some of the charge is in a band. If it is counted, then by HSE06's own states, at +1 and 0, (+1/0) lies 0.29 eV inside the conduction band. The energy of so spread an electron depends on the cell. At its one k-point, the perfect crystal's lowest empty level lies 0.59 eV above the conduction-band bottom, and the electron gains up to 0.11 eV by exchange with itself.", "A shallow level's depth isn't the hybrid's own, since the model takes its mass and permittivity from the study in r²SCAN. HSE06 often makes so wide a gap too narrow, by a few tenths of an eV or, in the widest, by over 2 eV, so levels may lie further from one edge or both than is given, and one just inside the true gap may be missed."], "on_the_method": {"known_error": "Twenty donors' levels were 0.13 eV from measured ones on average, but the eight deeper than 0.1 eV were 0.3 off and the worst 1.2."}}, "run_times": {"this_property": ["Our DFT code, r²SCAN single point (5 atoms, 196 k-points): 4 s on 4 vCPUs (AMD EPYC).", "Our DFT code, HSE06 single point with band energies (5 atoms, 196 k-points, bands at 2 k-points): 14 s on 16 vCPUs (AMD EPYC).", "Our DFT code, r²SCAN single point with band energies (5 atoms, 320 k-points, bands at 4 k-points): 5 s on 4 vCPUs (AMD EPYC).", "Our DFT code, r²SCAN DFPT Γ-point phonons, permittivity and Born charges with their ground state (5 atoms, 288 k-points, further k-points of its own for the field's response): 13 s on 16 vCPUs (AMD EPYC).", "pydefect, finite-size charge corrections, 12 runs: 2 to 3 s each on 4 vCPUs (AMD EPYC), summing to 34 s.", "Its runs, timed or not, include those on the perfect crystal, and the semilocal search for the defect's structures."]}}